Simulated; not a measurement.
{"formula": "C4H6AgN3", "space_group": "I-42d", "property": "point defect", "of": {"defect": "N vacancy", "site": ["N", "8d", 0.0233, 0.25, 0.125]}, "method": {"name": "r²SCAN+rVV10 supercell at one k-point, searched from several starting structures in PBEsol, corrected for its size, and set against HSE06's band edges", "program": "VASP 6.6.1, with our DFT code for the band edges and the permittivity, and pydefect 0.10.1 for the correction", "known_error": "Seven anion vacancies' levels were 0.6 eV from measured ones on average; formation energies were 0.5 eV off for Schottky and Frenkel pairs, nearly all in halides, and a like calculation of neutral oxygen vacancies was 0.8 eV off."}, "notes": ["The remaining notes are on the crystal's structure and ground state.", "The gap in r²SCAN+rVV10 is typically 20 to 30% too narrow, by our tests."], "caution": "Some of these results are doubtful; see the notes after them.", "structure": {"cell": {"a": 14.864, "c": 4.901}, "sites": [["Ag", "8d", 0.1836, 0.25, 0.125], ["C", "16e", 0.0027, 0.639, 0.5018], ["C", "16e", 0.0325, 0.7025, 0.2869], ["N", "8d", 0.0233, 0.25, 0.125], ["N", "16e", 0.1183, 0.7194, 0.2301], ["H", "16e", 0.0483, 0.17, 0.6186], ["H", "16e", 0.0278, 0.0789, 0.8372], ["H", "16e", 0.0597, 0.619, 0.6281]], "relaxed_in": "r²SCAN+rVV10", "starting_structure": "a measured one from the Crystallography Open Database"}, "values": {"host_band_gap_eV": 4.28, "stable_charges": [1, 0, -1], "transition_levels": [{"charges": "+1/0", "above_valence_band_eV": 1.03, "below_conduction_band_eV": 3.25}, {"charges": "0/-1", "above_valence_band_eV": 2.91, "below_conduction_band_eV": 1.36}], "formation_energy_with_fermi_level_at_valence_band_top_eV": {"+1": 3.06, "0": 4.09, "-1": 7.0}, "formation_energy_with_fermi_level_in_mid_gap_eV": 4.09, "growth_for_these_energies": {"chemical_potentials_from_elements_at_0_K_eV": {"N": -0.14}, "in_equilibrium_with": ["the phases into which the crystal would decompose, in its place", "elemental C", "solid NH₃ from the Materials Project", "solid C₃H₆N₆"]}, "unpaired_electrons": {"+1": 0, "0": 1, "-1": 0}, "capture_of_a_carrier": {"charge_before": -1, "captures": "hole", "zero_phonon_line_eV": 2.91, "relaxation_energy_eV": 0.54, "mean_phonon_energy_meV": null, "huang_rhys_factor": null, "classical_barrier_to_nonradiative_capture_eV": null, "emission_peak_if_radiative_eV": 2.37, "emission_width_at_300_K_eV": null}}, "ground_state": {"method": "r²SCAN+rVV10", "program": "our DFT code", "energy_above_hull_meV_per_atom": 179, "magnetic_order": "none"}, "notes_on_the_results": {"notes": ["Charges from +3 to −1 were calculated, in a supercell of 112 atoms whose images lie 9.8 Å apart. There, at one mean-value k-point, away from Γ, VASP relaxed a range of defect structures with PBEsol, and then, with r²SCAN+rVV10, the best at each charge that the defect held. A relaxation stops, often at its first step in the second functional, once it is predicted to gain under 4 meV more in the first or 8 meV in the second, and that gain is counted. One that runs out of steps may have up to 50 meV left. The size correction (after Kumagai and Oba) uses a static permittivity of 3.3 to 4.2 by axis.", "Aligned by the mean electrostatic potential, HSE06's valence-band top lies 0.71 eV below r²SCAN+rVV10's, and its conduction-band bottom 0.47 eV above r²SCAN+rVV10's, whose gap is 3.10 eV with the supercell's settings. Unless it is said below, a deep level stays put while those edges move, so its depth changes by that edge's shift.", "At a charge of +1, its 2 nearest C (at first 1.35 Å away) move about 0.1 Å inwards. At a charge of 0, with one unpaired electron and 82% of the atoms' spin on two C and two N, its 2 nearest C (at first 1.35 Å away) move about 0.2 Å inwards. At a charge of −1, one H atom nearby moves 1.2 Å towards the site, and then has 1 C at 1.10 Å, while 5 other H atoms move 0.7 to 1.0 Å.", "By these energies the crystal can't form from H₂ and N₂ at 1000 K and 1 bar (−0.71 eV for H and −1.03 eV for N), so, of the growths that its competing phases allow, the one that needs the least of those gases is taken, whether or not it is the best. These energies put the crystal 179 meV per atom above its competing phases of other formulas, so it is taken as level with them, which narrows the chemical potentials' range or fixes them.", "At a charge of −1 the defect can capture a hole from the valence-band top, which frees 2.91 eV. The atoms then move, and give 0.54 eV to phonons, so the emission peaks at 2.37 eV. Of that relaxation, 0.13 eV is the correction for the cell's size, mostly for the ions' polarisation beyond it. The motion and its forces are only those within the cell. By the forces that set off that motion, the phonons' mean energy is 94 meV. That makes the band 0.53 eV wide at half its height in the cold, and 0.55 eV at 300 K. The classical barrier to capture and the Huang–Rhys factor are too sensitive to the small forces that were left on the initial structure to be given. The atoms can also come to rest in another structure, as the check of that charge shows. Any error in HSE06's gap passes into these energies. One pair of parabolas doesn't describe a move with two such ends, so the phonons' energy, the Huang–Rhys factor, the width and the barrier can't be trusted. In our tests in GaN, this method's emission peaks were 0.15 to 0.9 eV too low.", "It didn't settle on every site, so a lower one may have been missed. Its structures include those of a second search, for the crystal's doping limits, which chooses its own starting structures and charges. As a check on the capture, its final charge was relaxed in r²SCAN+rVV10 from the initial charge's structure. It ended in another structure, 0.02 eV below the state that is counted. The values leave that gain out.", "No growth is in equilibrium with so unstable a crystal. Its own atoms' chemical potentials are on average 0.18 eV higher than those that are used, and one element's may be many times that, which would shift the formation energies, but not the levels.", "Only the nearest neighbours are listed, so longer bonds may be left out. HSE06 often makes so wide a gap too narrow, by a few tenths of an eV or, in the widest, by over 2 eV, so levels may lie further from one edge or both than is given, and one just inside the true gap may be missed. The edges' error also passes into the formation energies of charged states, and of those with a shallow or localised carrier.", "The remaining notes are on the crystal's structure and ground state.", "Its volume ends 7% smaller than in the measured structure from which it began.", "Learned potentials relaxed some other structures of this formula and put them higher, and DFT didn't calculate them, so one may still be lower."]}, "run_times": {"this_property": ["Our DFT code, r²SCAN single point (56 atoms, 24 k-points): 21 s on 4 vCPUs (AMD EPYC).", "Our DFT code, r²SCAN single point (56 atoms, 81 k-points): 20 s on 16 vCPUs (AMD EPYC).", "Our DFT code, r²SCAN single point with band energies, 2 runs (56 atoms, 24 k-points): 15 s (bands at 9 k-points) and 26 s (bands at 22 k-points) on 16 vCPUs (AMD EPYC).", "Our DFT code, HSE06 single point (56 atoms, 24 k-points): 3.0 min on 16 vCPUs (AMD EPYC).", "Our DFT code, r²SCAN single point with band energies (56 atoms, 40 k-points, bands at 4 k-points): 13 s on 16 vCPUs (AMD EPYC).", "Our DFT code, r²SCAN DFPT Γ-point phonons, permittivity and Born charges with their ground state (56 atoms, 24 k-points, further k-points of its own for the field's response): 2.2 min on 16 vCPUs (AMD EPYC).", "pydefect, finite-size charge corrections, 25 runs: 2 to 5 s each on 4 vCPUs, summing to 59 s.", "A calculation may also rest on runs that weren't added for it.", "Its runs, timed or not, include those on the perfect crystal, and any on an element, but not those behind its hull of competing phases."]}}